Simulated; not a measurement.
{"material": "MgAu on AlN(10-10)", "family": "contacts to nitride semiconductors", "design": {"semiconductor": "AlN", "face": "(10-10)", "contact": "MgAu"}, "name": "MgAu on AlN(10-10)", "semiconductor": "AlN", "semiconductor_face": "(10-10)", "contact": "MgAu", "contact_structure": "relaxed from COD 1510230", "contact_space_group": "Pm-3m", "spin": "none, so any magnetic order is left out", "terminating_element": null, "segregated_element": null, "method": "Periodic cells of alternating semiconductor and contact, each with two interfaces and its own orientation of the contact, which takes the strain. The learned potential PET-MAD chose each cell's endings and arrangement. Our DFT code then relaxed all but the semiconductor's middle in r²SCAN (PAW, 480 eV). A barrier joins r²SCAN's Fermi level to the bulk's HSE06 band edges through the electrostatic potential in that middle, with spin–orbit coupling in the valence edge. It and the interface energy are means of the cell's two interfaces. The interface energy is against the bulk semiconductor and the strained contact, whose strain energy is the learned potential's, at the chemical potentials given, which are in the middle of any range that is left free, and against the pure element for any added atoms. That with no reservoir has each cell at the potentials that favour it least, of those that the two crystals allow. A relaxation has settled once its forces are under 0.12 eV/Å and the next step promises under 0.03 eV, or once they are under 0.35 eV/Å and two steps have gained under 0.03 eV.", "check_against_measurements": {"summary": "This method failed its comparison with measurements on such contacts. Against published electron barriers of 13 contacts on GaN and AlN, it was 1.16 eV off (root mean square), though studies of n-type and p-type layers differ by more than that among themselves. Within one study, the difference between two contacts was 1.00 eV off, which is worse than the 0.42 eV of predicting none. AlGaN₂, BN, most compounds and interface energies are unchecked. That comparison came before the search was made to favour stoichiometric faces, and a rerun of most of its cases was still worse than predicting none. The calculated gaps of GaN and AlN are 3.15 and 5.61 eV, against a measured 3.43 (Liu et al., MRS Proceedings) and 6.02 (Physical Review B 82, 075208, 2010). So these values are this method's, and aren't known to be a real contact's.", "properties": {}}, "notes": ["with one cell, the barrier is that of the arrangement found, and another search could give a different one", "every interface is clean and at 0 K; the search lets the outer 3 to 4 Å of each crystal mix, which for a reactive metal can take up most or all of the contact, as that may be only 11 Å thick", "the search is short and can miss the lowest arrangement, and the barriers have no image lowering or band bending", "the k-mesh is shifted to leave out the zone's centre, so states at a band's very edge aren't sampled; a negative barrier means that the Fermi level lies in the band, and its size is rough", "VASP supplied the band edges' small steps from the k-mesh to the true extrema, and the spin–orbit shift", "in choosing the cells, any more or less N than a stoichiometric face has was priced at whichever end of the semiconductor's range of chemical potentials favours it least"], "electron_barrier_eV": 2.36, "hole_barrier_eV": 3.25, "hse06_band_gap_eV": 5.61, "interface_energy_J_per_m2": 1.81, "interface_energy_with_no_reservoir_J_per_m2": 2.05, "values_are": "means over the cells", "cells_without_a_result": 0, "barrier_standard_error_eV": 0.27, "barrier_standard_error_is": "from the 0.27 eV by which such a contact's cells usually scatter", "chemical_potentials_against_the_elements_eV": {"Al": -1.63, "N": -1.63, "Mg": -0.61, "Au": -0.61}, "cells": [{"contact_face": "(100)", "contact_strains_percent": [1.4, -5.1], "area_angstrom2": 61.8, "formula": "Al72Au23Mg26N72", "electron_barrier_eV": 2.36, "hole_barrier_eV": 3.25, "interface_energy_J_per_m2": 1.81, "rough_electron_barriers_at_the_semiconductors_upper_and_lower_faces_from_the_field_in_its_middle_eV": [2.14, 2.57], "k_mesh": [4, 4, 1], "largest_force_eV_per_angstrom": 0.092, "relaxation_settled": true, "thickest_mixed_layer_angstrom": 0.0, "contact_atoms": 49, "contact_atoms_over_3.6_angstrom_from_the_semiconductors": 33, "structure_from_the_learned_potential": {"lattice_angstrom": [[6.212, 0.0, 0.0], [0.0, 9.947, 0.0], [1.558, 3.654, 38.863]], "species": ["Au", "Au", "Au", "Au", "Au", "Mg", "Mg", "Mg", "Mg", "Al", "Al", "N", "Al", "N", "Al", "N", "N", "N", "N", "Al", "Al", "N", "N", "Al", "Al", "Al", "Al", "N", "N", "Al", "Al", "N", "N", "N", "N", "N", "N", "Al", "Al", "Al", "Al", "Al", "N", "Al", "N", "Al", "N", "Al", "N", "Al", "N", "Al", "N", "Al", "N", "Al", "N", "Al", "N", "Al", "N", "Al", "N", "Al", "N", "Al", "N", "Al", "N", "Al", "N", "Al", "N", "Al", "N", "Al", "N", "Al", "N", "Al", "N", "Al", "N", "Al", "N", "Al", "N", "Al", "N", "Al", "N", "Al", "N", "Al", "N", "Al", "N", "Al", "N", "Al", "N", "Al", "N", "Al", "N", "Al", "N", "Al", "N", "Al", "N", "Al", "N", "Al", "N", "Al", "N", "Al", "N", "Al", "N", "Al", "Al", "Al", "Al", "N", "N", "N", "N", "N", "N", "N", "N", "Al", "Al", "Al", "Al", "Al", "Al", "Al", "Al", "N", "N", "N", "N", "N", "N", "Al", "Al", "N", "N", "Al", "Al", "Mg", "Mg", "Mg", "Mg", "Au", "Au", "Au", "Au", "Au", "Au", "Mg", "Mg", "Mg", "Mg", "Mg", "Mg", "Au", "Au", "Au", "Au", "Au", "Au", "Mg", "Mg", "Mg", "Mg", "Mg", "Mg", "Au", "Au", "Au", "Au", "Au", "Au", "Mg", "Mg", "Mg", "Mg", "Mg", "Mg"], "cartesian_positions_angstrom": [[3.106, 3.662, -14.803], [6.214, 0.44, -13.976], [3.11, 0.364, -13.954], [4.783, 5.496, -13.522], [1.427, 5.498, -13.524], [3.104, 7.631, -13.187], [-0.003, 7.753, -13.153], [1.535, 2.572, -12.879], [4.68, 2.575, -12.88], [3.104, 9.927, -11.224], [3.104, 4.931, -11.254], [6.209, 3.041, -11.26], [6.21, 9.95, -11.211], [3.103, 3.04, -11.244], [-0.002, 4.945, -11.247], [3.104, 8.073, -11.191], [6.21, 8.103, -11.159], [1.556, 0.619, -10.355], [4.652, 0.619, -10.355], [1.552, 7.47, -10.334], [4.657, 7.47, -10.334], [1.556, 5.551, -10.347], [4.653, 5.551, -10.346], [1.556, 2.502, -10.245], [4.653, 2.502, -10.245], [1.553, 9.938, -8.519], [4.657, 9.938, -8.519], [4.656, 8.047, -8.532], [1.554, 8.047, -8.532], [1.553, 4.992, -8.506], [4.657, 4.991, -8.506], [1.551, 3.092, -8.497], [4.659, 3.092, -8.497], [-0.001, 0.597, -7.641], [3.104, 0.598, -7.64], [-0.001, 5.575, -7.631], [3.105, 5.573, -7.629], [6.211, 7.474, -7.624], [3.105, 7.472, -7.622], [3.105, 2.494, -7.597], [-0.001, 2.494, -7.597], [3.106, 0.01, -5.822], [3.106, 8.06, -5.836], [3.106, 4.989, -5.819], [3.106, 3.089, -5.828], [6.212, 0.009, -5.823], [6.212, 8.06, -5.837], [6.212, 4.99, -5.82], [6.212, 3.09, -5.828], [1.553, 7.475, -4.931], [1.553, 5.576, -4.931], [1.553, 2.501, -4.931], [1.553, 0.602, -4.931], [4.659, 7.475, -4.931], [4.659, 5.576, -4.931], [4.659, 2.501, -4.931], [4.659, 0.602, -4.931], [4.659, 0.014, -3.138], [4.659, 8.062, -3.138], [4.659, 4.988, -3.138], [4.659, 3.089, -3.138], [1.553, 0.014, -3.138], [1.553, 8.062, -3.138], [1.553, 4.988, -3.138], [1.553, 3.089, -3.138], [3.106, 7.475, -2.242], [3.106, 5.576, -2.242], [3.106, 2.501, -2.242], [3.106, 0.602, -2.242], [6.212, 7.475, -2.242], [6.212, 5.576, -2.242], [6.212, 2.501, -2.242], [6.212, 0.602, -2.242], [6.212, 0.014, -0.448], [6.212, 8.062, -0.448], [6.212, 4.988, -0.448], [6.212, 3.089, -0.448], [3.106, 0.014, -0.448], [3.106, 8.062, -0.448], [3.106, 4.988, -0.448], [3.106, 3.089, -0.448], [4.659, 7.475, 0.448], [4.659, 5.576, 0.448], [4.659, 2.501, 0.448], [4.659, 0.602, 0.448], [1.553, 7.475, 0.448], [1.553, 5.576, 0.448], [1.553, 2.501, 0.448], [1.553, 0.602, 0.448], [1.553, 0.014, 2.242], [1.553, 8.062, 2.242], [1.553, 4.988, 2.242], [1.553, 3.089, 2.242], [4.659, 0.014, 2.242], [4.659, 8.062, 2.242], [4.659, 4.988, 2.242], [4.659, 3.089, 2.242], [6.212, 7.475, 3.138], [6.212, 5.576, 3.138], [6.212, 2.501, 3.138], [6.212, 0.602, 3.138], [3.106, 7.475, 3.138], [3.106, 5.576, 3.138], [3.106, 2.501, 3.138], [3.106, 0.602, 3.138], [3.106, 0.014, 4.931], [3.106, 8.062, 4.931], [3.106, 4.988, 4.931], [3.106, 3.089, 4.931], [6.212, 0.014, 4.931], [6.212, 8.062, 4.931], [6.212, 4.988, 4.931], [6.212, 3.089, 4.931], [1.553, 7.474, 5.819], [1.553, 5.577, 5.832], [1.553, 2.501, 5.82], [1.553, 0.603, 5.836], [4.659, 7.474, 5.819], [4.658, 5.577, 5.832], [4.659, 2.501, 5.82], [4.658, 0.603, 5.836], [4.66, 9.955, 7.604], [1.554, 9.955, 7.604], [1.554, 4.982, 7.601], [4.66, 4.982, 7.602], [4.66, 8.06, 7.64], [1.554, 8.06, 7.64], [4.66, 3.086, 7.642], [1.554, 3.086, 7.642], [6.212, 0.6, 8.516], [3.107, 0.6, 8.516], [6.212, 5.568, 8.51], [3.106, 5.568, 8.51], [0.002, 7.467, 8.516], [3.107, 7.467, 8.516], [0.002, 2.494, 8.521], [3.108, 2.494, 8.521], [0.002, 9.97, 10.271], [3.108, 9.97, 10.271], [3.108, 4.958, 10.262], [0.002, 4.958, 10.262], [0.003, 8.07, 10.357], [3.108, 8.07, 10.357], [0.003, 3.058, 10.372], [3.109, 3.058, 10.372], [1.554, 5.559, 11.212], [4.66, 5.559, 11.212], [4.662, 7.446, 11.238], [1.556, 7.446, 11.24], [1.554, 0.562, 11.292], [4.66, 0.562, 11.292], [4.661, 2.476, 11.296], [1.556, 2.476, 11.295], [0.006, 9.925, 12.904], [3.112, 9.924, 12.904], [0.009, 5.368, 12.897], [3.115, 5.368, 12.896], [4.669, 3.273, 13.853], [1.564, 3.268, 13.849], [4.668, 7.634, 13.922], [1.562, 7.631, 13.933], [1.562, 0.632, 14.999], [4.668, 0.635, 14.997], [0.007, 8.788, 16.25], [0.001, 5.778, 15.868], [0.01, 2.516, 16.202], [3.118, 8.787, 16.25], [3.112, 5.777, 15.867], [3.113, 2.516, 16.203], [1.56, 0.685, 17.932], [1.561, 7.192, 17.854], [1.56, 4.234, 17.636], [4.666, 0.693, 17.932], [4.667, 7.194, 17.871], [4.666, 4.228, 17.642], [0.013, 8.957, 19.525], [0.013, 5.578, 19.577], [0.009, 2.486, 19.394], [3.109, 8.957, 19.525], [3.11, 5.577, 19.576], [3.111, 2.486, 19.394], [1.56, 0.884, 21.15], [1.563, 7.234, 21.213], [1.561, 3.902, 21.288], [4.668, 0.872, 21.146], [4.667, 7.253, 21.126], [4.669, 3.906, 21.292], [0.031, 9.084, 22.635], [0.049, 5.545, 22.904], [0.009, 2.358, 23.067], [3.091, 9.085, 22.634], [3.074, 5.542, 22.905], [3.111, 2.357, 23.067]]}, "structure_relaxed_in_r2scan": {"lattice_angstrom": [[6.212, 0.0, 0.0], [0.0, 9.947, 0.0], [1.561, 3.649, 39.044]], "species": ["Au", "Au", "Au", "Au", "Au", "Mg", "Mg", "Mg", "Mg", "Al", "Al", "N", "Al", "N", "Al", "N", "N", "N", "N", "Al", "Al", "N", "N", "Al", "Al", "Al", "Al", "N", "N", "Al", "Al", "N", "N", "N", "N", "N", "N", "Al", "Al", "Al", "Al", "Al", "N", "Al", "N", "Al", "N", "Al", "N", "Al", "N", "Al", "N", "Al", "N", "Al", "N", "Al", "N", "Al", "N", "Al", "N", "Al", "N", "Al", "N", "Al", "N", "Al", "N", "Al", "N", "Al", "N", "Al", "N", "Al", "N", "Al", "N", "Al", "N", "Al", "N", "Al", "N", "Al", "N", "Al", "N", "Al", "N", "Al", "N", "Al", "N", "Al", "N", "Al", "N", "Al", "N", "Al", "N", "Al", "N", "Al", "N", "Al", "N", "Al", "N", "Al", "N", "Al", "N", "Al", "N", "Al", "N", "Al", "Al", "Al", "Al", "N", "N", "N", "N", "N", "N", "N", "N", "Al", "Al", "Al", "Al", "Al", "Al", "Al", "Al", "N", "N", "N", "N", "N", "N", "Al", "Al", "N", "N", "Al", "Al", "Mg", "Mg", "Mg", "Mg", "Au", "Au", "Au", "Au", "Au", "Au", "Mg", "Mg", "Mg", "Mg", "Mg", "Mg", "Au", "Au", "Au", "Au", "Au", "Au", "Mg", "Mg", "Mg", "Mg", "Mg", "Mg", "Au", "Au", "Au", "Au", "Au", "Au", "Mg", "Mg", "Mg", "Mg", "Mg", "Mg"], "cartesian_positions_angstrom": [[3.106, 3.615, -14.873], [6.212, 0.455, -13.94], [3.106, 0.388, -13.894], [4.748, 5.5, -13.557], [1.464, 5.5, -13.557], [3.106, 7.681, -13.173], [-0.0, 7.734, -13.141], [1.542, 2.644, -12.926], [4.669, 2.644, -12.926], [3.106, 9.94, -11.25], [3.106, 4.957, -11.226], [6.212, 3.075, -11.283], [6.212, 9.952, -11.231], [3.106, 3.073, -11.25], [-0.0, 4.984, -11.264], [3.106, 8.08, -11.161], [6.212, 8.104, -11.136], [1.556, 0.63, -10.347], [4.656, 0.63, -10.347], [1.553, 7.481, -10.33], [4.658, 7.481, -10.33], [1.554, 5.564, -10.322], [4.658, 5.564, -10.322], [1.554, 2.514, -10.274], [4.657, 2.514, -10.274], [1.554, 9.948, -8.54], [4.658, 9.948, -8.54], [4.657, 8.057, -8.514], [1.555, 8.057, -8.514], [1.552, 4.996, -8.515], [4.66, 4.996, -8.515], [1.55, 3.096, -8.503], [4.661, 3.096, -8.503], [-0.0, 0.6, -7.638], [3.106, 0.602, -7.638], [-0.0, 5.578, -7.623], [3.106, 5.575, -7.622], [6.212, 7.479, -7.626], [3.106, 7.477, -7.624], [3.106, 2.498, -7.613], [-0.0, 2.496, -7.61], [3.106, 0.012, -5.834], [3.106, 8.062, -5.827], [3.106, 4.989, -5.828], [3.106, 3.089, -5.827], [6.212, 0.011, -5.834], [6.212, 8.062, -5.828], [6.212, 4.99, -5.828], [6.212, 3.09, -5.826], [1.553, 7.475, -4.931], [1.553, 5.576, -4.931], [1.553, 2.501, -4.931], [1.553, 0.602, -4.931], [4.659, 7.475, -4.931], [4.659, 5.576, -4.931], [4.659, 2.501, -4.931], [4.659, 0.602, -4.931], [4.659, 0.014, -3.138], [4.659, 8.062, -3.138], [4.659, 4.988, -3.138], [4.659, 3.089, -3.138], [1.553, 0.014, -3.138], [1.553, 8.062, -3.138], [1.553, 4.988, -3.138], [1.553, 3.089, -3.138], [3.106, 7.475, -2.242], [3.106, 5.576, -2.242], [3.106, 2.501, -2.242], [3.106, 0.602, -2.242], [6.212, 7.475, -2.242], [6.212, 5.576, -2.242], [6.212, 2.501, -2.242], [6.212, 0.602, -2.242], [6.212, 0.014, -0.448], [6.212, 8.062, -0.448], [6.212, 4.988, -0.448], [6.212, 3.089, -0.448], [3.106, 0.014, -0.448], [3.106, 8.062, -0.448], [3.106, 4.988, -0.448], [3.106, 3.089, -0.448], [4.659, 7.475, 0.448], [4.659, 5.576, 0.448], [4.659, 2.501, 0.448], [4.659, 0.602, 0.448], [1.553, 7.475, 0.448], [1.553, 5.576, 0.448], [1.553, 2.501, 0.448], [1.553, 0.602, 0.448], [1.553, 0.014, 2.242], [1.553, 8.062, 2.242], [1.553, 4.988, 2.242], [1.553, 3.089, 2.242], [4.659, 0.014, 2.242], [4.659, 8.062, 2.242], [4.659, 4.988, 2.242], [4.659, 3.089, 2.242], [6.212, 7.475, 3.138], [6.212, 5.576, 3.138], [6.212, 2.501, 3.138], [6.212, 0.602, 3.138], [3.106, 7.475, 3.138], [3.106, 5.576, 3.138], [3.106, 2.501, 3.138], [3.106, 0.602, 3.138], [3.106, 0.014, 4.931], [3.106, 8.062, 4.931], [3.106, 4.988, 4.931], [3.106, 3.089, 4.931], [6.212, 0.014, 4.931], [6.212, 8.062, 4.931], [6.212, 4.988, 4.931], [6.212, 3.089, 4.931], [1.553, 7.478, 5.83], [1.553, 5.581, 5.823], [1.553, 2.505, 5.83], [1.553, 0.606, 5.827], [4.659, 7.478, 5.83], [4.659, 5.581, 5.824], [4.659, 2.505, 5.83], [4.659, 0.606, 5.827], [4.659, 9.968, 7.611], [1.553, 9.968, 7.611], [1.553, 4.997, 7.607], [4.659, 4.997, 7.607], [4.659, 8.073, 7.634], [1.553, 8.073, 7.633], [4.659, 3.099, 7.631], [1.553, 3.099, 7.63], [6.212, 0.618, 8.503], [3.106, 0.618, 8.503], [6.212, 5.588, 8.495], [3.106, 5.588, 8.495], [0.0, 7.485, 8.534], [3.106, 7.485, 8.534], [0.0, 2.513, 8.53], [3.106, 2.513, 8.53], [0.0, 9.997, 10.278], [3.105, 9.997, 10.278], [3.106, 4.992, 10.267], [-0.0, 4.992, 10.267], [0.002, 8.099, 10.342], [3.106, 8.099, 10.342], [0.002, 3.094, 10.338], [3.105, 3.094, 10.338], [1.553, 5.592, 11.195], [4.659, 5.59, 11.192], [4.66, 7.477, 11.253], [1.554, 7.476, 11.252], [1.553, 0.612, 11.27], [4.659, 0.615, 11.267], [4.659, 2.528, 11.281], [1.554, 2.528, 11.287], [0.005, 10.064, 12.916], [3.116, 10.063, 12.916], [0.007, 5.376, 12.931], [3.113, 5.376, 12.931], [4.665, 3.192, 13.801], [1.559, 3.202, 13.812], [4.665, 7.673, 13.88], [1.559, 7.673, 13.909], [1.561, 0.524, 15.047], [4.666, 0.536, 15.055], [0.002, 8.684, 16.367], [0.004, 5.695, 15.971], [0.012, 2.449, 16.223], [3.119, 8.684, 16.367], [3.118, 5.694, 15.97], [3.109, 2.449, 16.223], [1.561, 0.626, 17.949], [1.561, 7.097, 18.024], [1.561, 4.119, 17.741], [4.666, 0.632, 17.947], [4.666, 7.085, 18.032], [4.666, 4.112, 17.754], [0.01, 8.899, 19.588], [0.016, 5.465, 19.696], [0.01, 2.388, 19.462], [3.111, 8.899, 19.588], [3.105, 5.465, 19.696], [3.112, 2.388, 19.462], [1.561, 0.784, 21.224], [1.561, 7.174, 21.283], [1.561, 3.779, 21.417], [4.667, 0.782, 21.201], [4.667, 7.166, 21.208], [4.667, 3.808, 21.424], [0.023, 8.969, 22.723], [0.057, 5.497, 23.021], [0.003, 2.255, 23.203], [3.099, 8.969, 22.723], [3.064, 5.497, 23.021], [3.119, 2.255, 23.203]]}}], "notes_on_the_results": {"notes": ["the search could add or remove atoms at the chemical potentials given, as if from a reservoir, and the interface energy includes what that gained; had the two crystals been their only source, with pure elements left over, the same cells would give 2.05 J/m², or less if those elements reacted in turn"]}, "run_times": ["structure search with the learned potential PET-MAD (193 atoms): 858 s on 16 vCPUs (AMD EPYC).", "r²SCAN relaxation in our DFT code (193 atoms): 547 s on 16 vCPUs (Intel Xeon).", "r²SCAN single point in our DFT code (193 atoms): 1,097 s on 16 vCPUs (Intel Xeon)."]}